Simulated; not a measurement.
{"formula": "LaAgSb2", "space_group": "P4/nmm", "property": "relaxed structure and ground state", "method": {"name": "BLYP", "program": "dft", "in_general": "The crystal is relaxed with density functional theory in a plane-wave PAW code, using BLYP, a GGA functional, with spin. DFT starts from a learned potential's guess (PET-MAD or PET-OMat) where that lies near the starting structure, and from the starting structure too where the guess goes far. A few collinear magnetic orders are tried wherever a moment survives, and the relaxation keeps the starting symmetry unless such an order lowers it. All this is at 0 K, for perfectly ordered crystals, without zero-point energy, spin–orbit coupling, a Hubbard U or long-range dispersion forces."}, "structure": {"origin_choice": 2, "cell": {"a": 4.512, "c": 11.404}, "sites": [["La", "2c", 0.25, 0.25, 0.2626], ["Ag", "2a", 0.75, 0.25, 0], ["Sb", "2b", 0.75, 0.25, 0.5], ["Sb", "2c", 0.25, 0.25, 0.83]], "relaxed_in": "BLYP", "starting_structure": "a calculated one from the Materials Project", "before_relaxation": {"space_group": "P4/nmm", "origin_choice": 2, "cell": {"a": 4.403, "c": 11.067}, "sites": [["La", "2c", 0.25, 0.25, 0.263], ["Ag", "2a", 0.75, 0.25, 0], ["Sb", "2b", 0.75, 0.25, 0.5], ["Sb", "2c", 0.25, 0.25, 0.8333]]}}, "values": {"volume_Å3_per_atom": 29.02, "density_g_per_cm3": 7.01, "formation_energy_eV_per_atom": -0.666, "band_gap_eV": 0.0, "magnetic_order": "none"}, "notes_on_the_results": {"notes": ["Relaxed LaAgSb₂: space group P4/nmm, 8 atoms in the primitive cell, 29.02 Å³ per atom, 7.01 g/cm³", "Neighbours: La has 8 Sb (4 at 3.36 and 4 at 3.52 Å) and 4 Ag at 3.75 Å [distorted cuboctahedron]. Ag has 4 Sb at 2.97 Å, 4 Ag at 3.19 Å and 4 La at 3.75 Å. Sb1 has 4 Sb at 3.19 Å and 4 La at 3.52 Å. Sb2 has 4 Ag at 2.97 Å and 4 La at 3.36 Å.", "Formation energy: −0.666 eV per atom, from double hcp La (space group P6_3/mmc), fcc Ag (space group Fm-3m) and rhombohedral Sb (space group R-3m).", "Magnetism: no moments. No lower state came from starting with parallel spins.", "Band gap (BLYP): none, as the valence and conduction bands overlap, by at least 0.65 eV. The density of states at the Fermi level, averaged over about 0.1 eV, is 0.27 per eV per atom."]}, "run_times": {"this_calculation": ["BLYP single point, 5 runs (8 atoms): from 5 s (128 k-points, light settings) to 9 s (384 k-points) on 4 vCPUs (AMD EPYC), summing to 35 s.", "BLYP relaxation, 2 runs (8 atoms): 13 s (196 k-points, 5 steps) and 15 s (384 k-points, 4 steps) on 4 vCPUs (AMD EPYC).", "BLYP single point with band energies, 3 runs (8 atoms, 196 k-points): from 11 s (bands at 26 k-points) to 28 s (bands at 63 k-points) on 4 vCPUs, summing to 51 s.", "BLYP single point with band energies (8 atoms, 196 k-points, bands at 330 k-points): 13 s on 16 vCPUs (AMD EPYC).", "Together these used 11 vCPU-minutes."]}}